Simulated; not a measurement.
{"property": "formation energy and charge levels of a defect in a 2D semiconductor or insulator", "host": "monolayer PtSe₂ (1T)", "formula": "PtSe2", "defect": "Ta on a site of Se", "symbol": "Ta_Se", "series": ["Atoms on a site of Se, in monolayer PtSe₂, with what is put in changing", "Monolayers with Ta on the site of an anion, with the host changing"], "method": "Plane-wave PAW DFT in our DFT code, on a free-standing monolayer that repeats only in its plane, with no symmetry and no vibrations. r²SCAN+rVV10 made 100 rough relaxations in a cell of 36 sites at one k-point, from different sites, remade bonds, random moves and net spins, and from the lowest neutral shapes among 120 relaxations in a learned potential. The search had no starts from the learned potential PET-MAD. In 3,051 other cases its starts gave a neutral form over 0.1 eV (4% of a typical gap) below the other first starts' in 1.0%, and such a form of another defect in 2.4%. That test covered only neutral states. r²SCAN+rVV10 relaxed the lowest few at each charge in the main cell of 75 sites at Γ, and HSE06, which has no dispersion here, relaxed the lowest few of those, and each charge's shape at the next. r²SCAN+rVV10 also tried HSE06's lowest. rev-vdW-DF2 relaxed only r²SCAN+rVV10's lowest, or failing that HSE06's. Each of these three functionals has its own lattice, which is held. Forces were brought under 0.025 eV/Å. The charges from −2 to +2 were tried. The screened hybrid is a single point on HSE06's structure. It is r²SCAN with a share of exact exchange that follows the sheet's calculated screening, from 6% at short range to 100% at long range. Spin–orbit coupling is only in the values that name it, which are single points with any moment along the normal. Each listed charge's lowest state in the main cell was tested by our DFT code's search for lower electronic states. A charged cell is corrected to a lone defect by our own form of the dielectric-slab correction (after Komsa and others, Phys. Rev. X 4, 031044), with r²SCAN+rVV10's static polarisabilities and the far atoms' potentials.", "lab_check_and_known_error": "This kind missed its lab check for levels, sites and ionisation energies, and passed it for the type of doping. The levels were measured by tunnelling in Mo and W dichalcogenides on substrates, while these sheets are free, and are themselves uncertain by 0.1 to 0.35 eV. With spin–orbit shifts added, HSE06's one-electron levels missed 21 measured depths by 0.30 eV on average (14% of the gap, against a mark of 10%), mostly by being shallower, and ordered 87% of clearly different pairs rightly. Its charge transition levels missed 12 by 0.29 eV (15%), the screened hybrid's by 0.27 (14%), and both ordered only 55% rightly. HSE06 had the measured type of doping in 24 of 26 cases, and the site, shape or spin in 10 of 14, some of them measured on thicker crystals, and two hosts' ionisation energies missed by 3% on average. Before doubtful measurements were set aside those were 25 of 29, 10 of 15 and, for three hosts, 6%. No formation energy was checked against a measurement. In r²SCAN+rVV10, and mostly in Mo and W dichalcogenides, a cell about twice as large moved formation energies and levels by 0.02 eV on average (under 1% of the mean energy or gap), though a shallow carrier's can move by 0.2. In that functional VASP repeated 49 formation energies to 0.02 eV on average (0.7% of their mean size), and 99 levels to under 0.01 eV (0.3% of the gap). In 59 cases from across this kind, a search with three times the starts found an HSE06 state that was over 0.1 eV lower (4% of a typical gap) at 10 of 195 charges, by up to 0.85 eV, though at none in a Mo or W dichalcogenide.", "definitions": "A defect counts as named while its guests stay near their sites and no other atom leaves its own by most of a bond. Other defects of the same atoms, such as swaps, weren't searched in full. Charge transition levels are thermodynamic, between the lowest shapes and spins found at each charge, and include the weakly screened energy of charging a sheet in vacuum. Of the band gaps, only the screened hybrid's and G₀W₀'s have that energy too, so a level just beyond another method's edge (a negative depth) can be inside a free sheet's gap. The screened hybrid's depths can be a few tenths of an eV too large, as its gap is mostly wider than G₀W₀'s and lacks spin–orbit coupling. A substrate or a dielectric would narrow the gap, and make donors and acceptors shallower. A carrier spreads over the cell if its mean weight on the outer half of the atoms is over 60% of that on all. A charge that is only such a carrier isn't counted, and a method that doesn't hold a charge has no value for its levels. A defect that is positive at mid-gap acts as a donor, and one that is negative as an acceptor, while a neutral one may still be a deep trap. There two charges are given where a level lies within 0.1 eV, and a neutral defect's spread carrier counts as given up. The screening length is 2π times the in-plane polarisability. One-electron levels are Kohn–Sham eigenvalues above that method's valence band, aligned by the far atoms with no charge correction. They're among the ten bands on either side of the last filled one, less those that spread over the cell. Without spin or spin–orbit coupling each holds two electrons. HSE06's solid reservoirs have r²SCAN+rVV10's cells, which are scaled to its own minimum unless they hold layers, chains or molecules. In a limit that is rich in one of the host's elements, the monolayer sets the other's, and no further compound is considered. A method in which the monolayer is unstable against its elements has no such limits. Heights count from the bent sheet, and nearest atoms are in Å from the defect's middle, with z along the normal. Moments are Hirshfeld's. A small v is a vacancy.", "notes": ["HSE06 suits metals poorly, so its formation energies that rest on metallic Pt are less sure, though the levels don't rest on that. In HSE06, r²SCAN+rVV10 and rev-vdW-DF2 that metal has a cohesion of about 4.9, 6.1 and 5.9 eV an atom.", "In HSE06 and r²SCAN+rVV10 neutral Ta_Se is metastable, since the same atoms are lower as another defect, which is described at the end. No barrier between them was calculated, and no other neutral value is of that form.", "Ta_Se(+2) has another spin within 0.05 eV in HSE06, so its spin is undecided.", "Ta_Se(+2) fits the model of its charge poorly, so its correction is less sure.", "Ta_Se(+1) has another spin within 0.05 eV in HSE06, so its spin is undecided.", "Ta_Se(+1) has opposed moments in HSE06, which favours them, so it may be a broken-symmetry stand-in for the true spin state. Its largest moment is 0.4 μB there, and 0.4 in r²SCAN+rVV10.", "Ta_Se(+1) ended with other moments in r²SCAN+rVV10 with spin–orbit coupling than it started with.", "In HSE06 the level to the charge -2 lies well inside the conduction band, and isn't listed."], "host_values": {"lattice_constants_Å": {"HSE06": [3.692], "r²SCAN+rVV10": [3.684], "rev-vdW-DF2": [3.719]}, "bonds_in_HSE06_Å": {"Pt–Se": [2.5]}, "band_gap_eV": {"HSE06": 1.98, "screened hybrid": 2.47, "r²SCAN+rVV10": 1.57, "rev-vdW-DF2": 1.3, "r²SCAN+rVV10 with spin–orbit coupling": 1.4, "G₀W₀ from r²SCAN, on HSE06's structure": 2.35}, "valence_band_from_the_vacuum_eV": {"HSE06": -6.13, "screened hybrid": -6.44, "r²SCAN+rVV10": -5.95, "rev-vdW-DF2": -5.86, "r²SCAN+rVV10 with spin–orbit coupling": -5.75}, "static_screening_length_in_r²SCAN+rVV10_Å": 45.9, "formation_energy_eV_per_formula_unit": {"HSE06": -1.55, "r²SCAN+rVV10": -1.06, "rev-vdW-DF2": -0.88}}, "formation_energy_when_neutral_eV": {"caution": "Some of these results are doubtful; see the notes after them.", "from bcc Ta and solid Se (P3_121)": {"HSE06": 2.42, "r²SCAN+rVV10": 2.5, "rev-vdW-DF2": 2.38}, "on the two limits": "They are lower bounds, since a guest's own compounds with the host's elements may form first, which can raise them by several eV.", "Pt-rich, with Ta from bcc Ta": {"HSE06": 1.65, "r²SCAN+rVV10": 1.97, "rev-vdW-DF2": 1.94}, "Se-rich, with Ta from bcc Ta": {"HSE06": 2.42, "r²SCAN+rVV10": 2.5, "rev-vdW-DF2": 2.38}, "notes_on_the_results": {"caution": ["The defect overlaps its images, so this value depends on the cell's size. In r²SCAN+rVV10 it moves by +0.19 eV from Γ to the zone's boundary. At the charge 0 the same atoms were 1.3 eV lower as another defect, in HSE06, which isn't counted."]}}, "charge_with_the_Fermi_level_at_mid_gap": {"HSE06": "0", "screened hybrid": "0", "r²SCAN+rVV10": "0", "rev-vdW-DF2": "0"}, "charges_stable_within_the_gap": {"HSE06": [1, 0, -1], "screened hybrid": [1, 0, -1]}, "charge_transition_levels": [{"transition": "(+2/+1)", "caution": "Some of these results are doubtful; see the notes after them.", "from_the_vacuum_eV": {"HSE06": -6.61, "screened hybrid": -6.61, "r²SCAN+rVV10": -6.61, "rev-vdW-DF2": -6.61, "r²SCAN+rVV10 with spin–orbit coupling": -6.59}, "above_the_valence_band_eV": {"HSE06": -0.47, "screened hybrid": -0.17, "r²SCAN+rVV10": -0.66, "rev-vdW-DF2": -0.74, "r²SCAN+rVV10 with spin–orbit coupling": -0.84}, "below_the_conduction_band_eV": {"HSE06": 2.45, "screened hybrid": 2.64, "r²SCAN+rVV10": 2.23, "rev-vdW-DF2": 2.05, "r²SCAN+rVV10 with spin–orbit coupling": 2.23}, "notes_on_the_results": {"caution": ["At the charge +1 the same atoms were 0.9 eV lower as another defect, in r²SCAN+rVV10's rough search, which isn't counted."]}}, {"transition": "(+1/0)", "caution": "Some of these results are doubtful; see the notes after them.", "from_the_vacuum_eV": {"HSE06": -5.92, "screened hybrid": -5.88, "r²SCAN+rVV10": -5.8, "rev-vdW-DF2": -5.77, "r²SCAN+rVV10 with spin–orbit coupling": -5.78}, "above_the_valence_band_eV": {"HSE06": 0.21, "screened hybrid": 0.56, "r²SCAN+rVV10": 0.15, "rev-vdW-DF2": 0.09, "r²SCAN+rVV10 with spin–orbit coupling": -0.03}, "below_the_conduction_band_eV": {"HSE06": 1.76, "screened hybrid": 1.91, "r²SCAN+rVV10": 1.43, "rev-vdW-DF2": 1.21, "r²SCAN+rVV10 with spin–orbit coupling": 1.42}, "notes_on_the_results": {"caution": ["At the charge +1 the same atoms were 0.9 eV lower as another defect, in r²SCAN+rVV10's rough search, which isn't counted. At the charge 0 the same atoms were 1.3 eV lower as another defect, in HSE06, which isn't counted."]}}, {"transition": "(0/-1)", "caution": "Some of these results are doubtful; see the notes after them.", "from_the_vacuum_eV": {"HSE06": -4.8, "screened hybrid": -4.81, "r²SCAN+rVV10": -4.79, "rev-vdW-DF2": -4.87, "r²SCAN+rVV10 with spin–orbit coupling": -4.76}, "above_the_valence_band_eV": {"HSE06": 1.34, "screened hybrid": 1.63, "r²SCAN+rVV10": 1.16, "rev-vdW-DF2": 1.0, "r²SCAN+rVV10 with spin–orbit coupling": 0.99}, "below_the_conduction_band_eV": {"HSE06": 0.64, "screened hybrid": 0.84, "r²SCAN+rVV10": 0.41, "rev-vdW-DF2": 0.31, "r²SCAN+rVV10 with spin–orbit coupling": 0.4}, "notes_on_the_results": {"caution": ["At the charge 0 the same atoms were 1.3 eV lower as another defect, in HSE06, which isn't counted."]}}], "agreement_of_the_methods": "HSE06, r²SCAN+rVV10 and rev-vdW-DF2 agree on the sign of the formation energy from the elements, and span 0.12 eV, or 5% of the largest. HSE06, screened hybrid, r²SCAN+rVV10 and rev-vdW-DF2 agree on its charge at mid-gap. From the vacuum, the 4 functionals' (+2/+1) levels span 0.00 eV, or 0% of HSE06's gap. From the vacuum, the 4 functionals' (+1/0) levels span 0.15 eV, or 8% of HSE06's gap. From the vacuum, the 4 functionals' (0/-1) levels span 0.08 eV, or 4% of HSE06's gap.", "states": [{"charge": 2, "method": "HSE06", "net_spin_μB": 3, "structure": "One Pt lies 1.25 Å along the normal and 0.61 Å sideways from a site of Pt, with 1 Ta at 2.39 Å and 3 Se at 2.39 (×2) and 2.60 Å. From it, that site's other neighbours are 2 Se at 3.87 Å. One Ta lies 1.35 Å sideways from a site of Pt, with 3 Pt at 2.39 and 2.64 (×2) Å and 4 Se at 2.48 (×2), 3.16 and 3.45 Å. A site of Se is empty, and around it Pt–Pt is 3.77 Å, against 3.69 Å in the perfect sheet. Those two sites are 2.49 Å apart. The sheet bends by 0.2 Å across the cell.", "largest_moments_μB": ["Se 0.44", "Se 0.44", "Pt 0.37", "Se 0.34", "Ta 0.22", "Pt 0.14", "Pt 0.14"], "Bader_charges_e": ["Pt -0.32", "Ta +1.92"], "one_electron_levels_in_the_gap_eV": {"HSE06": ["0.09: up, filled, 66% on Se, 29% on Pt, 5% on Ta", "1.42: up, empty, 43% on Se, 33% on Pt, 24% on Ta", "1.84: up, empty, 36% on Ta, 34% on Se, 29% on Pt", "0.66: down, empty, 68% on Se, 24% on Pt, 8% on Ta", "0.87: down, empty, 63% on Se, 28% on Pt, 9% on Ta", "1.25: down, empty, 44% on Se, 39% on Pt, 17% on Ta", "1.59: down, empty, 50% on Se, 36% on Pt, 13% on Ta", "1.97: down, empty, 48% on Se, 35% on Pt, 16% on Ta"], "r²SCAN+rVV10 with spin–orbit coupling": ["0.02: filled", "0.16: empty", "0.35: empty", "0.66: empty", "0.92: empty", "1.03: empty", "1.35: empty"]}, "charge_correction_eV": 2.92, "nearest_atoms": ["Pt -1.15 0.67 1.36", "Ta 0.55 -0.32 0.00", "Se -2.34 1.35 -0.84", "Se -0.43 2.92 1.67", "Se -2.75 -1.09 1.67", "Se 1.32 1.50 -1.50", "Se -0.64 -1.89 -1.50", "Pt 1.20 -2.87 -0.07", "Pt 3.09 0.40 -0.07", "Se 3.03 -1.75 -1.34", "Pt -2.43 3.60 0.24", "Pt -4.33 0.30 0.24", "Se 2.99 -3.86 1.27", "Se 4.84 -0.66 1.27", "Se -4.33 2.50 1.53", "Se 3.13 2.50 1.24", "Se -0.60 -3.96 1.24", "Pt 1.26 3.61 -0.02", "Pt -2.49 -2.90 -0.02"], "next_states_found": [{"higher_by_eV": {"HSE06": 0.0}, "net_spin_μB": 1, "structure": "One Pt lies 1.24 Å along the normal and 0.61 Å sideways from a site of Pt, with 1 Ta at 2.39 Å and 3 Se at 2.39 (×2) and 2.61 Å. From it, that site's other neighbours are 2 Se at 3.86 Å. One Ta lies 1.36 Å sideways from a site of Pt, with 3 Pt at 2.39 and 2.63 (×2) Å and 4 Se at 2.48 (×2), 3.15 and 3.47 Å. A site of Se is empty, and around it Pt–Pt is 3.78 Å, against 3.69 Å in the perfect sheet. Those two sites are 2.50 Å apart. The sheet bends by 0.2 Å across the cell. Its moments are opposed (a broken-symmetry state), so this isn't a true gap between multiplets."}]}, {"charge": 1, "method": "HSE06", "net_spin_μB": 0, "structure": "One Pt lies 1.33 Å along the normal and 0.66 Å sideways from a site of Pt, with 3 Se at 2.39 (×2) and 2.62 Å and 1 Ta at 2.40 Å. From it, that site's other neighbours are 2 Se at 3.92 Å. One Ta lies 0.05 Å along the normal and 1.30 Å sideways from a site of Pt, with 3 Pt at 2.40 and 2.63 (×2) Å and 4 Se at 2.49 (×2), 3.29 and 3.41 Å. A site of Se is empty, and around it Pt–Pt is 3.68 Å, against 3.69 Å in the perfect sheet. Those two sites are 2.50 Å apart. The sheet bends by 0.2 Å across the cell.", "largest_moments_μB": ["Pt -0.38", "Se -0.36", "Se 0.24", "Se 0.20", "Pt 0.11", "Pt 0.09"], "Bader_charges_e": ["Pt -0.34", "Ta +1.91"], "one_electron_levels_in_the_gap_eV": {"HSE06": ["0.16: up, filled, 70% on Se, 25% on Pt, 5% on Ta", "1.28: up, empty, 46% on Se, 40% on Pt, 14% on Ta", "1.60: up, empty, 49% on Se, 37% on Pt, 14% on Ta", "0.05: down, filled, 66% on Se, 30% on Pt", "0.33: down, filled, 68% on Se, 22% on Pt, 10% on Ta", "0.79: down, empty, 62% on Se, 29% on Pt, 9% on Ta", "1.49: down, empty, 44% on Se, 34% on Pt, 22% on Ta", "1.98: down, empty, 51% on Se, 37% on Pt, 12% on Ta"], "r²SCAN+rVV10 with spin–orbit coupling": ["0.11 (×2): filled", "0.35: empty", "0.67: empty", "0.97: empty", "1.05: empty"]}, "charge_correction_eV": 0.75, "nearest_atoms": ["Pt 0.00 -1.35 1.43", "Ta 0.00 0.61 0.04", "Se 0.00 -2.69 -0.82", "Se 2.33 -1.83 1.68", "Se -2.33 -1.83 1.68", "Se 1.92 0.37 -1.52", "Se -1.93 0.37 -1.51", "Pt -1.84 2.49 -0.14", "Pt 1.84 2.48 -0.15", "Se 0.00 3.55 -1.42", "Pt 1.90 -3.89 0.26", "Pt -1.90 -3.89 0.26", "Se 1.83 4.53 1.20", "Se -1.83 4.54 1.20", "Se 0.00 -4.98 1.56", "Se 3.67 1.48 1.21", "Se -3.68 1.48 1.22", "Pt -3.73 -0.70 -0.02", "Pt 3.73 -0.70 -0.03"], "next_states_found": [{"higher_by_eV": {"HSE06": 0.0}, "net_spin_μB": 2, "structure": "One Pt lies 1.33 Å along the normal and 0.66 Å sideways from a site of Pt, with 3 Se at 2.39 (×2) and 2.62 Å and 1 Ta at 2.41 Å. From it, that site's other neighbours are 2 Se at 3.92 Å. One Ta lies 0.06 Å along the normal and 1.31 Å sideways from a site of Pt, with 3 Pt at 2.41 and 2.63 (×2) Å and 4 Se at 2.49 (×2), 3.29 and 3.41 Å. A site of Se is empty, and around it Pt–Pt is 3.68 Å, against 3.69 Å in the perfect sheet. Those two sites are 2.49 Å apart. The sheet bends by 0.2 Å across the cell."}, {"higher_by_eV": {"HSE06": 0.2}, "net_spin_μB": 0, "structure": "One Pt lies 1.34 Å along the normal and 0.67 Å sideways from a site of Pt, with 3 Se at 2.38 (×2) and 2.43 Å and 1 Ta at 2.51 Å. From it, that site's other neighbours are 2 Se at 3.91 Å. One Ta lies 1.12 Å inwards and 0.66 Å sideways from a site of Se, with 3 Pt at 2.51 and 2.56 (×2) Å and 4 Se at 2.54 (×2), 3.21 and 3.46 Å. Those two sites are 2.50 Å apart. The sheet bends by 0.3 Å across the cell."}]}, {"charge": 0, "method": "HSE06", "net_spin_μB": 1, "structure": "One Pt lies 1.32 Å along the normal and 0.62 Å sideways from a site of Pt, with 3 Se at 2.39 (×2) and 2.60 Å and 1 Ta at 2.43 Å. From it, that site's other neighbours are 2 Se at 3.85 Å. One Ta lies 1.12 Å inwards and 0.68 Å sideways from a site of Se, with 3 Pt at 2.43 and 2.57 (×2) Å and 3 Se at 2.54 (×2) and 3.19 Å. Those two sites are 2.50 Å apart. The sheet bends by 0.3 Å across the cell.", "largest_moments_μB": ["Pt 0.37", "Se 0.36", "Ta 0.08"], "Bader_charges_e": ["Pt -0.36", "Ta +1.91"], "one_electron_levels_in_the_gap_eV": {"HSE06": ["0.06: up, filled, 65% on Se, 32% on Pt", "0.23: up, filled, 73% on Se, 20% on Pt, 7% on Ta", "0.35: up, filled, 68% on Se, 24% on Pt, 7% on Ta", "1.58: up, empty, 46% on Se, 35% on Pt, 20% on Ta", "0.23: down, filled, 73% on Se, 20% on Pt, 6% on Ta", "0.35: down, filled, 69% on Se, 24% on Pt, 7% on Ta", "1.28: down, empty, 46% on Se, 40% on Pt, 14% on Ta", "1.70: down, empty, 52% on Se, 37% on Pt, 11% on Ta"], "r²SCAN+rVV10 with spin–orbit coupling": ["0.13 (×2): filled", "0.28 (×2): filled", "0.67: empty", "1.06: empty", "1.13: empty"]}, "nearest_atoms": ["Pt 0.00 -1.36 1.43", "Ta 0.00 0.71 0.17", "Se 0.00 -2.73 -0.78", "Se 2.32 -1.85 1.68", "Se -2.32 -1.85 1.68", "Se 1.89 0.30 -1.49", "Se -1.89 0.30 -1.49", "Pt 1.88 2.42 -0.18", "Pt -1.88 2.42 -0.18", "Se 0.00 3.48 -1.42", "Pt 1.90 -3.93 0.29", "Pt -1.90 -3.93 0.29", "Se -1.85 4.48 1.19", "Se 1.85 4.48 1.19", "Se 0.00 -5.02 1.59", "Se -3.70 1.43 1.18", "Se 3.70 1.43 1.18", "Pt -3.73 -0.74 -0.03", "Pt 3.73 -0.74 -0.03"], "next_states_found": [{"higher_by_eV": {"HSE06": 0.25}, "net_spin_μB": 1, "structure": "One Ta lies 0.28 Å inwards from a site of Se, with 3 Pt at 2.45 Å and 3 Se at 3.14 Å."}]}, {"charge": -1, "method": "HSE06", "net_spin_μB": 0, "structure": "One Pt lies 1.52 Å along the normal and 0.50 Å sideways from a site of Pt, with 1 Ta at 2.36 Å and 2 Se at 2.38 Å. From it, that site's other neighbours are 3 Se at 3.20 and 3.90 (×2) Å. One Ta lies 0.21 Å along the normal and 1.39 Å sideways from a site of Pt, with 3 Pt at 2.36 and 2.59 (×2) Å and 3 Se at 2.53 (×2) and 3.23 Å. A site of Se is empty, and around it Pt–Pt is 3.76 Å, against 3.69 Å in the perfect sheet. Those two sites are 2.50 Å apart. The sheet bends by 0.2 Å across the cell.", "Bader_charges_e": ["Pt -0.43", "Ta +1.94"], "one_electron_levels_in_the_gap_eV": {"HSE06": ["0.25: filled, 73% on Se, 21% on Pt, 6% on Ta", "0.40: filled, 68% on Se, 25% on Pt, 7% on Ta", "0.57: filled, 75% on Se, 23% on Pt", "1.68: empty, 48% on Se, 37% on Pt, 15% on Ta"], "r²SCAN+rVV10 with spin–orbit coupling": ["0.16 (×2): filled", "0.33 (×2): filled", "0.50 (×2): filled", "1.13 (×2): empty"]}, "charge_correction_eV": 0.74, "nearest_atoms": ["Pt 0.00 -1.26 1.58", "Ta 0.00 0.64 0.17", "Se 2.30 -1.88 1.65", "Se -2.30 -1.88 1.65", "Se 0.00 -2.99 -1.10", "Se 1.89 0.27 -1.48", "Se -1.89 0.27 -1.48", "Pt -1.88 2.39 -0.17", "Pt 1.88 2.39 -0.17", "Se 0.00 3.45 -1.40", "Pt 1.89 -3.94 0.23", "Pt -1.89 -3.94 0.23", "Se -1.85 4.46 1.19", "Se 1.85 4.46 1.19", "Se 3.70 1.41 1.19", "Se -3.70 1.41 1.19", "Pt 3.73 -0.76 -0.04", "Pt -3.73 -0.76 -0.04", "Se 0.00 -4.99 1.51"], "next_states_found": [{"higher_by_eV": {"HSE06": 0.38}, "net_spin_μB": 2, "structure": "One Pt lies 1.35 Å along the normal and 0.63 Å sideways from a site of Pt, with 3 Se at 2.38 (×2) and 2.62 Å and 1 Ta at 2.46 Å. From it, that site's other neighbours are 2 Se at 3.87 Å. One Ta lies 1.18 Å inwards and 0.72 Å sideways from a site of Se, with 3 Pt at 2.46 and 2.59 (×2) Å and 3 Se at 2.50 (×2) and 3.18 Å. Those two sites are 2.50 Å apart. The sheet bends by 0.3 Å across the cell."}]}], "lowest_neutral_shapes_of_the_search": [{"method": "r²SCAN+rVV10, roughly, in the small cell", "above_the_lowest_eV": 0.0, "net_spin_μB": 1, "structure": "One Pt lies 1.32 Å along the normal and 0.64 Å sideways from a site of Pt, with 3 Se at 2.38 (×2) and 2.64 Å and 1 Ta at 2.42 Å. From it, that site's other neighbours are 2 Se at 3.82 and 3.86 Å. One Ta lies 1.14 Å inwards and 0.68 Å sideways from a site of Se, with 3 Pt at 2.42 and 2.55 (×2) Å and 3 Se at 2.53, 2.55 and 3.23 Å. Those two sites are 2.51 Å apart. The sheet bends by 0.2 Å across the cell."}, {"method": "r²SCAN+rVV10, roughly, in the small cell", "above_the_lowest_eV": 0.27, "net_spin_μB": 1, "structure": "One Ta lies 0.25 Å inwards from a site of Se, with 3 Pt at 2.44 Å and 3 Se at 3.19 Å."}], "the_same_neutral_atoms_as_another_defect": {"lower_by_eV": {"HSE06": 1.34, "r²SCAN+rVV10": 1.42}, "method": "HSE06", "net_spin_μB": 1, "structure": "One Pt lies 0.15 Å sideways from a site of Se, with 1 Ta at 2.45 Å and 2 Pt at 2.59 Å. One Ta lies 0.05 Å along the normal and 0.31 Å sideways from a site of Pt, with 3 Pt at 2.45, 3.33 and 3.43 Å and 5 Se at 2.51, 2.54, 2.61, 2.68 and 2.74 Å. Those two sites are 2.50 Å apart."}, "run_times": ["r²SCAN+rVV10 single point in our DFT code (36 atoms): 16 s on 4 vCPUs (AMD EPYC).", "r²SCAN+rVV10 rough relaxations of the search, up to eight in turn, in our DFT code, 22 runs (36 atoms): 59 to 2,496 s each on 4 vCPUs (AMD EPYC 9755).", "relaxations with a learned potential, and not DFT (36 atoms): 6 s on one shared H100.", "r²SCAN+rVV10 single point in our DFT code, 7 runs (75 atoms): 33 to 231 s each on 16 vCPUs (AMD EPYC, AMD EPYC 9755).", "r²SCAN+rVV10 relaxation in our DFT code, 12 runs (75 atoms): 122 to 630 s each on 16 vCPUs (AMD EPYC 9755).", "HSE06 single point in our DFT code (75 atoms): 15 s on one H200.", "HSE06 relaxation in our DFT code, 17 runs (75 atoms): 13 to 38 s each on one H100.", "r²SCAN+rVV10 search for a lower electronic state in our DFT code, 6 runs (75 atoms): 328 to 476 s each on 16 vCPUs (AMD EPYC 9755).", "HSE06 search for a lower electronic state in our DFT code, 6 runs (75 atoms): 25 to 51 s each on one H100.", "screened hybrid single point in our DFT code (75 atoms): 23 s on one H200.", "screened hybrid single point with a search for a lower electronic state in our DFT code, 5 runs (75 atoms): 43 to 93 s each on one H100.", "rev-vdW-DF2 single point in our DFT code (75 atoms): 21 s on 16 vCPUs (AMD EPYC).", "rev-vdW-DF2 relaxation with a search for a lower electronic state in our DFT code, 5 runs (75 atoms): 108 to 288 s each on 16 vCPUs (AMD EPYC 9755).", "r²SCAN+rVV10 spin–orbit single point in our DFT code (75 atoms): 12 s on one H100.", "r²SCAN+rVV10 spin–orbit single point with a search for a lower electronic state in our DFT code, 5 runs (75 atoms): 19 to 69 s each on one H100."]}